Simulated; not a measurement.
{"formula": "Mn4Nb2O9", "space_group": "P-3c1", "property": "orbital make-up of the electronic states", "method": {"name": "r²SCAN+U (U = 1.7 eV on Mn), with Löwdin's projections of the states", "program": "our DFT code", "known_error": "In our tests on eleven compounds of Cr to Ni, VASP's U, which acts on other orbitals than our DFT code's, gave the d states 1 to 9 points more of the valence edge, in one made the lowest empty state another band's, and moved the d states' centre up by up to 0.4 eV and the anion's p down by up to 0.6 in the five where those were compared, while another choice of orbitals often changes a share by 10 to 60% of itself."}, "notes": ["Our DFT code projects the states on free atoms' orbitals, made orthogonal by Löwdin's method, and our own script averages over energy, so counts and shares are approximate.", "A shell's centre is the mean energy of the middle 80% of its filled states, over all its element's atoms, and its marks are the means around their 10% and 90% points. Its count includes its share of the bonds, so a formally empty shell has one too.", "What a shell has below the lowest energy that is counted, as in the 2s bands of N, O and F, is left out, so its count can be short.", "Energies are from the valence-band top, and states are counted down to −12 eV. A shell may have gaps between its marks, so its centre is a mean and needn't be a level. Weight in a distant band can pull a mark far out, and the centre too.", "The U lowers the filled states of the shell that it acts on and raises the empty ones, so these figures depend on its size.", "The shares of the highest filled and the lowest empty state are means over any states that are degenerate with them. Those within 0.3 eV can differ, since a flatter band nearby can outweigh that state.", "The rest of the states lies in shells that aren't named, such as most elements' outer s, or in no orbital, as between the atoms. Most metals' empty p shells aren't projected on, so their neighbours' counts and shares take in part of that weight.", "The remaining notes are on the crystal's structure and ground state.", "In our tests on oxides of divalent Mn or Ni, the gap in r²SCAN with a U was mostly too narrow, by up to 1.8 eV.", "r²SCAN+U can choose the wrong magnetic order, or give one to a crystal that really has none."], "values": {"filled_shells": {"Mn 3d": {"electrons_per_atom": 5.2, "centre_eV": -2.42, "lower_mark_eV": -5.0, "upper_mark_eV": -0.4}, "Nb 4d": {"electrons_per_atom": 2.6, "centre_eV": -4.95, "lower_mark_eV": -6.2, "upper_mark_eV": -1.9}, "O 2p": {"electrons_per_atom": 5.0, "centre_eV": -3.76, "lower_mark_eV": -5.8, "upper_mark_eV": -1.4}}, "shares_within_0.3_eV_of_the_valence_band_top_percent": {"Mn 3d": 52, "O 2p": 42, "Nb 4d": 2, "the rest": 4}, "shares_within_0.3_eV_of_the_conduction_band_bottom_percent": {"Nb 4d": 67, "O 2p": 15, "Mn 3d": 9, "the rest": 9}, "shares_of_the_highest_filled_state_percent": {"Mn 3d": 49, "O 2p": 47, "Nb 4d": 2, "the rest": 2}, "shares_of_the_lowest_empty_state_percent": {"Nb 4d": 61, "O 2p": 16, "Mn 3d": 3, "the rest": 20}}, "structure": {"cell": {"a": 5.321, "c": 14.316}, "sites": [["Mn", "4d", "1/3", "2/3", 0.0182], ["Mn", "4d", "1/3", "2/3", 0.3022], ["Nb", "4c", 0, 0, 0.1423], ["O", "6f", 0.2782, 0, 0.25], ["O", "12g", 0.0271, 0.336, 0.9142]], "relaxed_in": "r²SCAN+U (U = 1.7 eV on Mn)", "starting_structure": "a measured one from the Crystallography Open Database"}, "ground_state": {"method": "r²SCAN+U", "program": "our DFT code", "energy_above_hull_meV_per_atom": 0, "magnetic_order": "antiferromagnetic"}, "run_times": {"this_property": ["Our DFT code, r²SCAN+U single point with density of states (30 atoms, 108 k-points, 576-point k-mesh for the density of states, spin-polarised): 2.9 min on 16 vCPUs (AMD EPYC)."]}}